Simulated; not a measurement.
{"formula": "C2H8INS", "space_group": "P2_1/c", "property": "spin–orbit splittings at the band edges", "method": {"name": "r²SCAN with spin–orbit coupling", "program": "dft", "known_error": "In our tests on 11 semiconductors with no atom heavier than tellurium, r²SCAN's split-off energies were typically 5% under the measured ones (in Carrier and Wei, arXiv:cond-mat/0403409), while its gaps are usually too narrow, and its spin splittings have had only one test against measurement (Sakano et al., arXiv:1205.3005)."}, "notes": ["The bands, and so the gap, were made self-consistent with spin–orbit coupling, with no atom moved.", "The crystal has an inversion, which with time reversal keeps every level twofold, so no band's spins are split.", "The remaining notes are on the crystal's structure and ground state.", "In a crystal of molecules, the gap in r²SCAN+rVV10 was typically 35 to 45% narrower than by G₀W₀ in our tests.", "With spin–orbit coupling a gap in r²SCAN+rVV10 is usually too narrow, so it needn't be nearer the real one than the gap without."], "structure": {"cell": {"a": 7.798, "b": 9.094, "c": 8.923, "beta": 103.04}, "sites": [["C", "4e", 0.1267, 0.1804, 0.2887], ["C", "4e", 0.1642, 0.0692, 0.1748], ["H", "4e", -0.0155, 0.1857, 0.2776], ["H", "4e", 0.1166, 0.5391, 0.6985], ["H", "4e", 0.104, 0.1003, 0.0566], ["H", "4e", 0.1874, 0.1487, 0.4069], ["H", "4e", 0.3659, 0.1541, 0.831], ["H", "4e", 0.3748, 0.5373, 0.6187], ["H", "4e", 0.4126, 0.144, 0.1457], ["H", "4e", 0.4232, 0.0336, 0.2964], ["N", "4e", 0.3564, 0.0529, 0.1847], ["S", "4e", 0.1972, 0.1343, 0.7523], ["I", "4e", 0.3495, 0.72, 0.9799]], "relaxed_in": "r²SCAN+rVV10", "starting_structure": "a measured one from the Crystallography Open Database"}, "values": {"r²SCAN_gap_without_the_coupling_eV": 4.48, "r²SCAN_gap_with_the_coupling_eV": 4.31, "valence_top_at": "Γ", "conduction_bottom_at": "Γ", "valence_spin_splitting_meV": 0, "valence_spin_splitting_coefficient_α_eV_Å": 0, "conduction_spin_splitting_meV": 0, "conduction_spin_splitting_coefficient_α_eV_Å": 0}, "ground_state": {"method": "r²SCAN+rVV10", "program": "dft", "energy_above_hull_meV_per_atom": 73, "magnetic_order": "none"}, "notes_on_the_results": {"notes": ["Without the coupling, neither edge is a threefold level that lies clear of the other bands, so no split-off energy is given."]}, "run_times": {"this_property": ["r²SCAN single point, 2 runs (52 atoms): 7 s (16 k-points) and 19 s (60 k-points) on 16 vCPUs (Intel Xeon).", "r²SCAN single point with band energies, 2 runs (52 atoms, 16 k-points): 12 s (bands at 20 k-points) and 15 s (bands at 68 k-points) on 16 vCPUs (Intel Xeon).", "r²SCAN+SOC single point with band energies (52 atoms, 16 k-points, with a search for the band edges over many further k-points): 47 s on 16 vCPUs (Intel Xeon).", "Together these used 27 vCPU-minutes."]}}